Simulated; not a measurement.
{"material": "amorphous SiO₂/largely crystalline HfO₂ with an oxide layer of 50% V and 50% W", "family": "dipole layers between amorphous silica and largely crystalline hafnia", "design": {"dopant": "V", "codopant": "W", "share": 50}, "added_cations_1e14_per_cm2": {"V": 3.63, "W": 3.63}, "method": "Learned potentials made this structure. NEP89 quenched the two films, and PET-MAD relaxed them, and then, with every mass set to 25 u, melted the middle of the stack at 5000 K, held it at 3200 K for 4.5 ps, cooled it to 1400 K in 9 ps and then to 100 K, and relaxed it. r²SCAN at 500 eV (PAW, Γ point, dipole correction) then relaxed it for up to 12 steps, towards 0.12 eV/Å. Atoms tagged 0 stayed where the potentials put them, and those tagged 2 moved as one body. The undoped stacks' and crystalline oxides' values were calculated beforehand in the DFT code, with the same PAW files. A threshold shift is the vacuum step of a blank, which is the same stack with a layer of HfO₂, less this stack's. Each film's order is measured by the strongest Bragg peak of its outermost 12 cations, which is 1 in a perfect crystal. With only that many atoms, even a glass has a sizeable peak by chance. They are mostly atoms that are held during the melt, so either film can be less ordered nearer the layer. A cell counts only if a chain of bonds to oxygen joins the silica to the hafnia. By our own rule, a bond is within 1.25 times the sum of two covalent radii, or 3.1 Å for Ag, Cd, Hg, Tl, Pb, Bi and Po. This test wasn't applied to the blank's cells, or to those of the check against measurements.", "check_against_measurements": "This method missed its check: for six elements, differences between mean shifts were 0.32 V off, where 0.25 was allowed and predicting no change gives 0.44. That supports a large change's direction, and not its size. The other quantities are unchecked. No measured shift was compared for V. No measured shift was compared for W.", "limits": "There is no silicon channel, gate metal or fixed charge, and the layer was put at the interface by hand. The potentials have no explicit long-range electrostatics. PET-MAD's energies favour large dipoles more than r²SCAN's do, so it probably exaggerates differences between layers. The slab's free faces can set its gap. The melt's height is fixed by an assumed volume for each oxide, which the added thickness mostly repeats.", "zero_of_the_shifts": "The blank only adds HfO₂ to HfO₂, which should shift nothing, yet its vacuum step lies 0.26 ± 0.05 V from that of the stack with no layer, for an unknown cause. So the zero of these shifts is unsure by about that much, and those from the blank were mostly more negative than the measured ones. This layer's mean shift is negative from the blank and positive from the stack with no layer, so the calculation doesn't show which way it moves a threshold.", "threshold_shift_of_all_cells_V": {"mean": -0.227, "standard_error": 0.069, "cells": 107, "mean_from_the_stack_with_no_layer": 0.031}, "r2SCAN": {"vacuum_step_hafnia_less_silica_eV": -1.389, "slab_gap_eV": 2.165, "highest_filled_state_shares": {"Si": 0.0, "O": 0.93, "Hf": 0.07, "W": 0.0, "V": 0.0}, "lowest_empty_state_shares": {"Si": 0.0, "O": 0.28, "Hf": 0.03, "W": 0.04, "V": 0.65}, "threshold_shift_V": -0.139, "largest_force_left_eV_per_angstrom": 0.413, "dopants": {"V": {"effective_coordination_number": 3.79, "oxygen_bond_angstrom": 1.702, "share_of_its_oxygens_on_Si": 0.12, "share_of_its_oxygens_on_Hf": 0.69}, "W": {"effective_coordination_number": 4.87, "oxygen_bond_angstrom": 1.856, "share_of_its_oxygens_on_Si": 0.21, "share_of_its_oxygens_on_Hf": 0.47}}, "strongest_Bragg_peak_of_the_outermost": {"Hf": 1.0, "Si": 0.51}, "fewest_bonds_to_cut_to_part_the_films": 6, "Si_O_Si_bridges": 43, "oxygens_on_one_Si": 10, "O_O_bonds": 0}, "structure_from_the_learned_potentials": {"cell_angstrom": [10.5, 10.5, 30.0], "elements": "Si O O O O O O O O O Si O Si O O Si Si Si O O O O Si O O O O O Si O O Si O O O Si Si O O O O O O O O Si O Si O O Si Si Si O Si Si Si Si O O Si O O Si O O O Si O O Si O O O Hf Hf Hf O O Hf Hf O O O O Hf O O O Hf O O Hf O O O Hf O O Hf Hf Hf O Hf O O O O Hf O Hf O O O Hf Hf O O O O Hf O Hf O Hf O O O O Hf O O O O O O O Hf O O O O Hf Hf O O O O O O O W O W O O O O W W V O O O V O O O O V O V O O", "tags": "101111111000101100001001001001001111110001001000101111111000110011000111211211111111222211121212121221211221222221112122212122121222112111211222111111111111111111111111111111", "positions_angstrom": [[5.686, 4.804, 11.466], [1.604, 3.578, 8.43], [9.023, 1.868, 9.079], [0.66, 2.681, 10.614], [8.51, 6.215, 12.064], [4.95, 9.701, 10.816], [2.253, 7.082, 12.071], [4.504, 5.588, 10.712], [4.24, 9.624, 13.559], [5.848, 6.997, 8.793], [1.526, 3.075, 6.897], [8.261, 9.441, 5.166], [8.361, 5.494, 10.615], [1.726, 1.472, 6.832], [0.169, 10.297, 10.134], [9.31, 10.399, 11.021], [8.939, 3.014, 5.812], [4.393, 4.19, 6.839], [9.164, 0.213, 7.289], [5.529, 4.785, 5.781], [4.459, 1.509, 9.751], [5.599, 0.946, 5.994], [9.341, 0.075, 5.671], [9.22, 4.15, 10.508], [7.541, 5.536, 7.35], [2.897, 3.779, 6.233], [8.562, 0.93, 14.334], [0.413, 10.182, 5.409], [8.28, 0.438, 8.609], [7.512, 4.135, 18.99], [4.138, 5.215, 8.072], [7.196, 8.347, 5.798], [1.412, 5.356, 10.288], [6.996, 8.106, 13.227], [9.116, 1.45, 11.527], [10.185, 3.171, 20.283], [1.275, 9.422, 9.309], [5.405, 3.245, 11.669], [1.435, 9.415, 7.649], [3.192, 10.084, 5.761], [8.231, 4.339, 5.109], [0.414, 5.455, 17.469], [5.116, 2.912, 7.535], [6.744, 0.899, 8.324], [9.045, 9.558, 12.374], [7.1, 5.345, 5.791], [7.702, 2.66, 6.836], [7.386, 6.855, 8.294], [2.642, 10.078, 9.834], [7.171, 6.848, 5.11], [1.668, 3.778, 10.02], [4.49, 6.259, 9.238], [9.568, 2.568, 10.425], [8.49, 6.65, 9.471], [4.182, 10.425, 9.545], [7.358, 6.519, 13.173], [4.93, 10.413, 12.294], [1.708, 10.411, 6.393], [7.702, 8.119, 7.328], [9.097, 1.572, 5.02], [4.183, 2.354, 11.104], [6.875, 4.92, 10.396], [4.488, 10.1, 7.99], [6.295, 1.896, 7.133], [8.218, 9.942, 9.872], [7.804, 6.183, 14.682], [5.653, 8.899, 5.816], [4.717, 10.113, 6.381], [10.487, 3.394, 6.323], [3.023, 3.381, 10.763], [1.981, 6.862, 10.474], [3.234, 7.237, 9.469], [4.699, 5.862, 24.98], [1.016, 2.822, 21.13], [4.517, 4.234, 17.974], [6.138, 9.365, 23.453], [7.712, 0.666, 20.843], [0.232, 0.234, 15.756], [3.504, 7.745, 18.488], [1.873, 6.913, 17.109], [2.582, 7.731, 20.71], [0.183, 7.97, 16.68], [9.038, 2.085, 20.624], [6.475, 6.01, 21.308], [2.258, 5.864, 24.928], [0.888, 2.364, 23.448], [9.95, 9.364, 24.979], [5.023, 0.615, 23.162], [4.872, 4.004, 19.991], [6.723, 4.083, 20.72], [2.777, 5.787, 20.972], [10.272, 7.614, 23.165], [10.276, 8.636, 19.754], [5.024, 7.613, 23.166], [3.795, 9.219, 20.986], [10.274, 4.115, 23.164], [6.503, 0.524, 17.176], [2.258, 2.364, 24.921], [2.938, 5.109, 17.007], [8.804, 4.113, 24.556], [6.141, 2.364, 23.458], [9.138, 5.255, 18.566], [9.95, 5.864, 24.979], [7.316, 7.823, 20.815], [0.994, 8.965, 21.25], [5.024, 4.113, 23.165], [2.299, 0.612, 22.966], [2.301, 1.842, 16.713], [0.889, 5.865, 23.453], [2.258, 9.368, 24.926], [3.551, 4.112, 24.554], [7.509, 2.367, 24.935], [7.552, 4.11, 22.972], [2.657, 3.465, 18.834], [2.91, 3.751, 20.856], [1.3, 3.629, 17.274], [7.551, 0.619, 22.972], [6.35, 2.166, 21.375], [7.55, 7.614, 22.972], [4.699, 9.363, 24.977], [3.552, 0.612, 24.551], [2.967, 8.581, 15.969], [6.138, 5.863, 23.455], [8.718, 9.414, 20.807], [3.553, 7.612, 24.555], [7.508, 9.367, 24.926], [6.29, 9.601, 21.408], [2.301, 4.116, 22.967], [6.353, 0.643, 19.256], [8.803, 7.613, 24.555], [9.952, 2.362, 24.976], [10.272, 0.613, 23.161], [4.522, 10.374, 16.708], [0.039, 2.916, 15.692], [4.699, 2.361, 24.98], [10.481, 10.004, 18.373], [8.151, 9.981, 17.318], [4.606, 0.465, 20.73], [7.509, 5.865, 24.928], [5.529, 7.776, 16.49], [8.872, 7.094, 19.689], [2.301, 7.614, 22.971], [0.888, 9.364, 23.452], [8.804, 0.613, 24.556], [6.081, 5.59, 12.814], [8.338, 3.579, 13.936], [5.4, 5.959, 18.596], [7.8, 6.461, 17.428], [4.331, 7.171, 14.264], [1.767, 6.528, 14.985], [3.721, 2.058, 21.372], [8.815, 2.586, 15.23], [8.587, 4.254, 16.529], [4.529, 8.734, 15.165], [5.845, 4.707, 16.38], [7.427, 2.031, 16.361], [1.228, 7.398, 19.126], [10.382, 3.19, 18.638], [7.786, 9.765, 13.8], [9.864, 9.571, 16.643], [7.373, 5.424, 16.189], [6.472, 0.173, 12.713], [0.926, 7.938, 9.877], [6.218, 8.382, 19.191], [2.779, 6.333, 13.636], [6.326, 9.87, 15.203], [4.939, 2.253, 17.528], [3.334, 0.574, 19.062], [3.063, 4.79, 13.447], [3.592, 1.134, 17.512], [9.657, 4.699, 20.48], [5.176, 7.529, 18.183], [8.81, 8.95, 15.057], [3.977, 1.226, 12.247]]}, "structure_after_r2SCAN": {"cell_angstrom": [10.5, 10.5, 30.0], "elements": "Si O O O O O O O O O Si O Si O O Si Si Si O O O O Si O O O O O Si O O Si O O O Si Si O O O O O O O O Si O Si O O Si Si Si O Si Si Si Si O O Si O O Si O O O Si O O Si O O O Hf Hf Hf O O Hf Hf O O O O Hf O O O Hf O O Hf O O O Hf O O Hf Hf Hf O Hf O O O O Hf O Hf O O O Hf Hf O O O O Hf O Hf O Hf O O O O Hf O O O O O O O Hf O O O O Hf Hf O O O O O O O W O W O O O O W W V O O O V O O O O V O V O O", "tags": "101111111000101100001001001001001111110001001000101111111000110011000111211211111111222211121212121221211221222221112122212122121222112111211222111111111111111111111111111111", "positions_angstrom": [[5.796, 4.695, 11.412], [1.604, 3.578, 8.43], [9.038, 1.844, 9.084], [0.726, 2.598, 10.624], [8.644, 6.101, 11.991], [4.97, 9.601, 10.817], [2.295, 7.0, 12.079], [4.609, 5.524, 10.716], [4.37, 9.51, 13.598], [5.848, 6.997, 8.793], [1.526, 3.075, 6.897], [8.261, 9.441, 5.166], [8.447, 5.426, 10.531], [1.726, 1.472, 6.832], [0.188, 10.246, 10.082], [9.341, 10.317, 10.977], [8.939, 3.014, 5.812], [4.393, 4.19, 6.839], [9.164, 0.213, 7.289], [5.529, 4.785, 5.781], [4.48, 1.417, 9.759], [5.599, 0.946, 5.994], [9.341, 0.075, 5.671], [9.319, 4.089, 10.442], [7.541, 5.536, 7.35], [2.897, 3.779, 6.233], [8.753, 0.648, 14.188], [0.413, 10.182, 5.409], [8.28, 0.438, 8.609], [7.599, 3.67, 18.735], [4.138, 5.215, 8.072], [7.196, 8.347, 5.798], [1.465, 5.287, 10.316], [7.111, 7.871, 13.258], [9.181, 1.362, 11.517], [10.424, 2.519, 20.112], [1.297, 9.362, 9.295], [5.504, 3.14, 11.588], [1.435, 9.415, 7.649], [3.192, 10.084, 5.761], [8.231, 4.339, 5.109], [0.682, 5.048, 17.374], [5.116, 2.912, 7.535], [6.744, 0.899, 8.324], [9.135, 9.361, 12.257], [7.1, 5.345, 5.791], [7.702, 2.66, 6.836], [7.386, 6.855, 8.294], [2.662, 9.989, 9.856], [7.171, 6.848, 5.11], [1.72, 3.712, 10.026], [4.522, 6.219, 9.256], [9.633, 2.498, 10.424], [8.524, 6.628, 9.435], [4.198, 10.341, 9.558], [7.528, 6.312, 13.145], [5.031, 10.294, 12.303], [1.708, 10.411, 6.393], [7.702, 8.119, 7.328], [9.097, 1.572, 5.02], [4.245, 2.263, 11.108], [6.965, 4.835, 10.322], [4.488, 10.1, 7.99], [6.295, 1.896, 7.133], [8.221, 9.912, 9.844], [8.097, 5.858, 14.583], [5.653, 8.899, 5.816], [4.717, 10.113, 6.381], [10.487, 3.394, 6.323], [3.084, 3.29, 10.75], [2.0, 6.804, 10.482], [3.271, 7.189, 9.52], [5.046, 5.264, 24.865], [1.284, 2.328, 20.955], [4.916, 3.78, 17.887], [6.484, 8.767, 23.338], [7.989, 0.039, 20.721], [0.017, 0.187, 15.927], [3.783, 7.301, 18.409], [2.083, 6.513, 17.008], [2.856, 7.177, 20.586], [0.449, 7.712, 16.573], [9.456, 1.251, 20.292], [6.799, 5.417, 21.198], [2.604, 5.266, 24.814], [1.234, 1.766, 23.333], [10.296, 8.766, 24.864], [5.37, 0.017, 23.047], [5.183, 3.536, 19.905], [7.127, 3.525, 20.589], [2.893, 5.204, 20.836], [10.619, 7.016, 23.05], [10.538, 8.115, 19.671], [5.371, 7.015, 23.051], [4.076, 8.648, 20.909], [10.62, 3.517, 23.049], [6.731, 0.138, 17.12], [2.604, 1.766, 24.806], [3.245, 4.702, 16.974], [9.15, 3.514, 24.442], [6.487, 1.766, 23.343], [9.36, 4.682, 18.44], [10.296, 5.265, 24.864], [7.609, 7.221, 20.704], [1.292, 8.396, 21.152], [5.37, 3.514, 23.05], [2.646, 0.013, 22.851], [2.507, 1.324, 16.641], [1.235, 5.266, 23.338], [2.604, 8.769, 24.811], [3.898, 3.513, 24.439], [7.855, 1.768, 24.82], [7.898, 3.511, 22.858], [3.082, 2.83, 18.64], [3.242, 3.188, 20.717], [1.663, 3.256, 17.135], [7.898, 0.021, 22.858], [6.739, 1.618, 21.255], [7.897, 7.015, 22.857], [5.045, 8.765, 24.862], [3.898, 0.014, 24.436], [3.151, 8.277, 15.919], [6.484, 5.264, 23.34], [8.997, 8.781, 20.779], [3.899, 7.014, 24.44], [7.855, 8.769, 24.811], [6.578, 9.008, 21.301], [2.648, 3.517, 22.852], [6.556, 0.096, 19.19], [9.149, 7.015, 24.441], [10.298, 1.764, 24.862], [10.619, 0.015, 23.046], [4.724, 10.008, 16.707], [0.48, 2.7, 15.493], [5.045, 1.763, 24.865], [10.586, 9.57, 18.376], [8.234, 9.321, 17.342], [4.88, -0.108, 20.677], [7.855, 5.267, 24.813], [5.757, 7.472, 16.357], [9.189, 6.488, 19.608], [2.647, 7.015, 22.856], [1.235, 8.766, 23.337], [9.15, 0.015, 24.441], [6.255, 5.38, 12.794], [8.554, 3.168, 14.07], [5.7, 5.54, 18.439], [8.09, 5.978, 17.289], [4.477, 6.982, 14.133], [1.981, 6.167, 14.928], [4.065, 1.542, 21.32], [9.246, 2.172, 15.265], [8.96, 3.817, 16.497], [4.701, 8.494, 15.128], [6.182, 4.274, 16.21], [7.996, 1.506, 16.5], [1.502, 6.932, 19.005], [10.724, 2.814, 18.516], [7.94, 9.559, 13.733], [9.927, 9.21, 16.63], [7.713, 4.959, 16.022], [6.6, -0.046, 12.662], [0.95, 7.875, 9.87], [6.513, 7.872, 19.101], [2.941, 6.14, 13.53], [6.564, 9.679, 15.168], [5.289, 1.821, 17.396], [3.573, 0.118, 19.04], [3.299, 4.63, 13.23], [3.815, 0.799, 17.531], [9.515, 3.864, 20.399], [5.448, 7.111, 18.053], [9.035, 8.694, 14.947], [4.121, 1.142, 12.282]]}, "notes_on_the_results": {"note": "This is one small cell. Its step scatters from cell to cell by 0.6 to 1.2 V, depending on the layer, so only the mean of many is a prediction. A state's shares are as the DFT code divides it among the atoms, and another division would give other shares. In 26 of the 107 cells in the mean, cutting 3 bonds or fewer would part the two films. The other 81 have a mean shift of −0.27 ± 0.08 V."}, "run_times": ["melt and quench of 2 cells with the learned potential PET-MAD, 64 runs (174 atoms): 2,150 to 5,982 s each on 4 vCPUs (AMD EPYC, Intel Xeon).", "r²SCAN relaxation, 128 runs (174 atoms): 134 to 1,128 s each on 16 vCPUs (AMD EPYC, Intel Xeon).", "HSE06 single point (174 atoms): 727 s on 16 vCPUs (AMD EPYC)."]}